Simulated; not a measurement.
{"formula": "SrTe2O6", "space_group": "P312", "property": "infrared spectrum", "method": {"name": "r²SCAN, from the harmonic vibrations at Γ and the Born charges", "program": "dft", "known_error": "In our tests of r²SCAN on 200 measured infrared and Raman lines of 41 crystals, half of the frequencies were within 1.6% and nine in ten within 7%, soft ones worst, but no intensity was compared with a measurement."}, "notes": ["By symmetry, the optical modes are 3A1, seen in Raman spectra alone; 5A2, seen in infrared spectra alone; and 8E, seen in both Raman and infrared spectra.", "Only a few kinds of bond are examined in naming a mode's motion, so it may also stretch others.", "The lines are at their harmonic, transverse frequencies, and a negative one is imaginary. Stability away from Γ wasn't calculated. Intensities are areas, averaged over directions and for a mole of the formula as it's written. A relative one has the largest as 100, and is null where symmetry forbids the line. Brackets give the direction of the field that is absorbed. Only the main shares of the kinetic energy are given.", "The values leave out spin–orbit coupling.", "The remaining notes are on the crystal's structure and ground state.", "The gap in r²SCAN is typically 20 to 30% too narrow, by our tests."], "caution": "Some of these results are doubtful; see the notes after them.", "structure": {"cell": {"a": 5.53, "c": 5.237}, "sites": [["Sr", "1a", 0, 0, 0], ["Te", "1d", "1/3", "2/3", 0.5], ["Te", "1f", "2/3", "1/3", 0.5], ["O", "6l", 0.0334, 0.3884, 0.7085]], "relaxed_in": "r²SCAN", "starting_structure": "a calculated one from the Open Quantum Materials Database"}, "values": {"infrared_active_lines": 13, "strongest_line_cm-1": null, "as_calculated_for_the_unstable_structure": {"strongest_line_cm-1": 75, "its_intensity_km_per_mol": 4403, "total_intensity_km_per_mol": 8433, "highest_polar_longitudinal_frequency_cm-1": 691, "lines": [{"frequency_cm-1": -165, "symmetry": "A2 (∥ c)", "relative_intensity": 0, "raman_active": false, "kinetic_energy": "O 98%"}, {"frequency_cm-1": 75, "symmetry": "E (⊥ c)", "relative_intensity": 100, "raman_active": true, "kinetic_energy": "O 65%, Te 34%", "motion": "stretches Te–O"}, {"frequency_cm-1": 121, "symmetry": "A2 (∥ c)", "relative_intensity": 0, "raman_active": false, "kinetic_energy": "Te 97%"}, {"frequency_cm-1": 130, "symmetry": "E (⊥ c)", "relative_intensity": 14, "raman_active": true, "kinetic_energy": "Sr 78%"}, {"frequency_cm-1": 141, "symmetry": "A2 (∥ c)", "relative_intensity": 4, "raman_active": false, "kinetic_energy": "Sr 78%"}, {"frequency_cm-1": 189, "symmetry": "E (⊥ c)", "relative_intensity": 4, "raman_active": true, "kinetic_energy": "O 83%, Te 17%"}, {"frequency_cm-1": 296, "symmetry": "E (⊥ c)", "relative_intensity": 0, "raman_active": true, "kinetic_energy": "O 97%"}, {"frequency_cm-1": 303, "symmetry": "A1", "relative_intensity": null, "raman_active": true, "kinetic_energy": "O 100%"}, {"frequency_cm-1": 315, "symmetry": "E (⊥ c)", "relative_intensity": 21, "raman_active": true, "kinetic_energy": "Te 65%, O 35%"}, {"frequency_cm-1": 423, "symmetry": "A2 (∥ c)", "relative_intensity": 5, "raman_active": false, "kinetic_energy": "O 88%", "motion": "stretches Te–O"}, {"frequency_cm-1": 424, "symmetry": "E (⊥ c)", "relative_intensity": 0, "raman_active": true, "kinetic_energy": "O 98%", "motion": "stretches Te–O"}, {"frequency_cm-1": 527, "symmetry": "A1", "relative_intensity": null, "raman_active": true, "kinetic_energy": "O 100%", "motion": "stretches Te–O"}, {"frequency_cm-1": 542, "symmetry": "E (⊥ c)", "relative_intensity": 6, "raman_active": true, "kinetic_energy": "O 97%", "motion": "stretches Te–O"}, {"frequency_cm-1": 555, "symmetry": "A2 (∥ c)", "relative_intensity": 14, "raman_active": false, "kinetic_energy": "O 81%, Te 19%", "motion": "stretches Te–O"}, {"frequency_cm-1": 616, "symmetry": "E (⊥ c)", "relative_intensity": 23, "raman_active": true, "kinetic_energy": "O 91%", "motion": "stretches Te–O"}, {"frequency_cm-1": 663, "symmetry": "A1", "relative_intensity": null, "raman_active": true, "kinetic_energy": "O 100%", "motion": "stretches Te–O"}]}}, "ground_state": {"method": "r²SCAN", "program": "dft", "energy_above_hull_meV_per_atom": 119, "magnetic_order": "none"}, "notes_on_the_results": {"notes": ["No line or strength counts as a value, since the structure is unstable.", "The Born charges, as means over directions and each element's atoms, are 2.75 for Sr, 5.17 for Te and −2.18 for O. A line's dipole needn't follow from the mean Born charges, since their principal values run from 2.45 to 6.94 for Te and from −3.73 to −0.88 for O.", "An imaginary frequency means that in r²SCAN the crystal would distort along that vibration. Moving the atoms along the vibration at 165i cm⁻¹ would lower the space group to P3.", "The remaining notes are on the crystal's structure and ground state.", "Another structure of this formula, one built by analogy with a form of BaTe₂O₆, in space group Cmcm, lies 58 meV per atom below the crystal."]}, "run_times": {"this_property": ["r²SCAN DFPT Γ-point phonons, permittivity and Born charges with their ground state (9 atoms, 80 k-points, further k-points of its own for the field's response): 29 s on 16 vCPUs (Intel Xeon)."]}}